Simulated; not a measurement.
{"formula": "Rb2NaMoF6", "space_group": "Fm-3m", "property": "surface energy and band edges", "of": {"face": "(1 1 0)", "termination": "2 F, with Rb2NaMoF2 at 1.46 Å beneath it as cut"}, "method": {"name": "r²SCAN+U (U = 2.7 eV on Mo) on a slab, with HSE06 for the band edges that are marked so", "program": "dft", "known_error": "Magnets with a gap are untested, and on ten faces of other crystals ionisation energies were on average 0.8 eV too low in r²SCAN and 0.4 eV off in HSE06, and up to 1.7 and 1.1 too low. No slab in those tests had a U."}, "notes": ["The slab was started in the crystal's magnetic order, and no other was tried at the face.", "The band edges are the crystal's own, and leave out the face's states in the gap.", "The moments are sizes, for each element's outermost atoms, however deep those lie. Each is within a sphere whose radius is about 0.4 of its atom's shortest bond, so a change in that bond at the face changes the value by that alone.", "The cut parts a slightly buckled plane of atoms, and a face that ends in the whole plane can have very different values.", "The cut breaks 22.9 Rb–F (3.05 Å) and 7.6 Na–F (2.25 Å) bonds per nm², for the two new faces together.", "With a U, the d or f electrons at a face may have several states, and no other was sought.", "The slab is bare and stoichiometric. A learned potential (PET-OMat) chose its cut and starting positions, from which r²SCAN+U relaxed it, with its middle held. A reconstruction may have been missed.", "The remaining notes are on the crystal's structure and ground state.", "The gap in r²SCAN+U may be too narrow, but a U on Mo or W can also open a gap in a crystal that is really a metal.", "r²SCAN+U can choose the wrong magnetic order, or give one to a crystal that really has none."], "caution": "The crystal's structure or ground state is in some doubt; see the notes after the results.", "values": {"surface_energy_J_per_m2": 0.49, "ionisation_energy_eV": 5.86, "electron_affinity_eV": 1.25, "ionisation_energy_hse06_eV": 5.59, "electron_affinity_hse06_eV": 1.11, "gap_at_face_eV": 3.48, "filled_surface_states_above_valence_top_eV": 0.77, "empty_surface_states_below_conduction_bottom_eV": 0.36, "tensile_surface_stress_averaged_over_directions_N_per_m": -0.2, "outer_atoms_move_out_from_slab_middle_A": {"F": -0.16}, "moment_within_spheres_of_topmost_atoms_μB": {"Mo": 1.66}, "their_moment_within_spheres_in_the_crystal_μB": {"Mo": 1.74}}, "structure": {"cell": {"a": 8.618}, "sites": [["Rb", "8c", 0.25, 0.25, 0.25], ["Na", "4a", 0, 0, 0], ["Mo", "4b", 0.5, 0.5, 0.5], ["F", "24e", 0.2607, 0, 0]], "relaxed_in": "r²SCAN+U (U = 2.7 eV on Mo)", "starting_structure": "a measured one from the Crystallography Open Database", "slab": {"atoms": 60, "thickness_A": 18.3, "surface_cell": {"a": 6.09, "b": 8.62, "gamma": 90.0}}}, "ground_state": {"method": "r²SCAN+U", "program": "dft", "energy_above_hull_meV_per_atom": 0, "magnetic_order": "ferromagnetic", "kind_of_order_is_decided_in_this_method": false}, "notes_on_the_results": {"notes": ["The remaining notes are on the crystal's structure and ground state.", "The magnetic order is undecided, since the lowest states are too close to rank with confidence.", "The gap depends on the order: in r²SCAN+U and on the same k-points, another state, with opposed spins and no net moment, has a gap that is 0.12 eV wider."]}, "run_times": {"this_property": ["The learned potential PET-OMat, first guess at the structure, which DFT may not use (10 atoms): 8 s on 4 vCPUs (AMD EPYC).", "The learned potential PET-OMat, screening and relaxations of candidate slabs, 3 runs (at most 96 atoms): from 61 s (1 face) to 3.5 min (8 faces) on 16 vCPUs (AMD EPYC), summing to 6.3 min.", "r²SCAN+U relaxation in a fixed cell, 6 runs (spin-polarised, cell with vacuum): from 28 s (50 atoms, 9 k-points, 4 steps) to 2.5 min (100 atoms, 6 k-points, 3 steps) on 16 vCPUs (Intel Xeon), summing to 6.4 min.", "r²SCAN+U single point, 7 runs (spin-polarised, cell with vacuum): from 30 s (30 atoms, 16 k-points) to 2.1 min (100 atoms, 8 k-points) on 16 vCPUs, summing to 7.5 min.", "r²SCAN+U single point, 5 runs (spin-polarised): from 19 s (10 atoms, 96 k-points) to 75 s (40 atoms, 4 k-points, cell with vacuum) on 4 vCPUs (Intel Xeon), summing to 3.2 min.", "r²SCAN+U single point with band energies, 3 runs (spin-polarised, cell with vacuum): from 71 s (60 atoms, 12 k-points, bands at 16 k-points) to 5.0 min (100 atoms, 8 k-points, bands at 14 k-points) on 16 vCPUs, summing to 7.8 min.", "r²SCAN+U single point with band energies, 2 runs (10 atoms, bands at 1 k-point, spin-polarised): 7 s (3×3×3 k-mesh) and 9 s (4×4×4 k-mesh) on 4 vCPUs (Intel Xeon).", "HSE06 single point with band energies (10 atoms, 3×3×3 k-mesh, bands at 3 k-points, spin-polarised): 13 s on 16 vCPUs (Intel Xeon).", "PBEsol+U single point (10 atoms, 16 k-points, spin-polarised): 6 s on 4 vCPUs (AMD EPYC).", "HSE06 single point (10 atoms, 3×3×3 k-mesh, spin-polarised): 12 s on 16 vCPUs (AMD EPYC).", "HSE06 single point, 3 runs (4 k-points, spin-polarised, cell with vacuum): from 51 s (30 atoms) to 3.1 min (60 atoms) on 16 vCPUs (Intel Xeon), summing to 6.2 min.", "Together these used 9.5 vCPU-hours.", "These runs were for 3 cuts of its faces together."]}}